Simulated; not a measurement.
{"formula": "CaSnO2S", "space_group": "P4mm", "property": "spontaneous polarisation and its reversal", "method": {"name": "r²SCAN, with a search for a non-polar structure from which the Berry phase could be followed, at 0 K", "program": "The DFT code, with our own scripts for that search", "known_error": "The error of these figures isn't known, since our tests against measurement counted no such run."}, "notes": ["References were sought only in the crystal's primitive cell. An antipolar order that needs a larger cell wasn't tried, and could lie far lower, even below the crystal.", "The search can miss a real ferroelectric, as in our tests it did NaNO₂, which reverses by turning its groups.", "Where a cation has a lone pair, as Pb, Bi and Sn can, r²SCAN can greatly overstate the polar distortion, as it did in PbTiO₃ and Sn₂P₂S₆.", "The values leave out spin–orbit coupling.", "The remaining notes are on the crystal's structure and ground state.", "The gap in r²SCAN is typically 20 to 30% too narrow, by our tests."], "caution": "Some of these results are doubtful; see the notes after them.", "values": {"spontaneous_polarisation_μC_per_cm2": null, "switching_barrier_upper_bound_meV_per_atom": null, "polar_well_depth_upper_bound_meV_per_atom": null, "ideal_switching_field_upper_bound_MV_per_cm": null}, "structure": {"cell": {"a": 3.842, "c": 5.791}, "sites": [["Ca", "1a", 0, 0, 0], ["Sn", "1b", 0.5, 0.5, 0.3708], ["O", "2c", 0.5, 0, 0.2438], ["S", "1b", 0.5, 0.5, 0.7784]], "relaxed_in": "r²SCAN", "starting_structure": "a calculated one from the Open Quantum Materials Database"}, "ground_state": {"method": "r²SCAN", "program": "dft", "energy_above_hull_meV_per_atom": 22, "magnetic_order": "none"}, "notes_on_the_results": {"notes": ["Those differ slightly, which adds to the error of any difference between the runs, and can by itself fail a check.", "This run failed a check, so its figures are only in these notes, as calculated, and aren't given as values. The non-polar structure that was found is so distant that, without a firm path to it, it says little of the polar well.", "No firm polarisation or barrier is given. The reference is a non-polar structure halfway to the reversed crystal, but it has no gap, or one under 0.15 eV, in r²SCAN (whose gaps are usually too narrow). Followed across the little gap that is left, its path gives a polarisation of 114 μC/cm² along +c and a barrier of 330 meV per atom, which are too unsure to be given as values. Each atom is taken straight to a nearby place of its kind in the reversed copy, so routes on which a group turns far, and most on which layers slide, aren't tried.", "Relaxed with its symmetry held, the reference has space group P4/mmm, and came out 330 meV per atom above the crystal.", "With its own axes and origin, it has a = 4.016 Å and c = 5.108 Å, with Ca at 1a (0, 0, 0), Sn at 1d (0.5, 0.5, 0.5), O at 2e (0, 0.5, 0.5) and S at 1c (0.5, 0.5, 0).", "Another reference, in space group P4/mmm, lies 547 meV per atom above the crystal. It gives no polarisation, since it has no gap, or one under 0.15 eV, in r²SCAN (whose gaps are usually too narrow).", "The reference lies so high that it says little of how firmly the crystal is polar, and no depth is given for the polar well.", "The search found only far references, which take a large shear, or a shift of over 1.2 Å for some atom or 0.56 Å as a root mean square. A real crystal may well not switch by so long a route.", "A path with a barrier of over 300 meV per atom doesn't show that a field could reverse the crystal."]}, "run_times": {"this_property": ["The learned potential PET-OMat, screening of polarisation-switching paths (5 atoms, 2 paths): 11 s on 4 vCPUs (AMD EPYC).", "r²SCAN relaxation, 4 runs (5 atoms): from 8 s (100 k-points, 7 steps) to 10 s (100 k-points, 8 steps) on 4 vCPUs, summing to 35 s.", "r²SCAN single point, 2 runs (5 atoms): 8 s (896 k-points) and 10 s (1,008 k-points) on 4 vCPUs (AMD EPYC).", "r²SCAN single point with band energies, 2 runs (5 atoms, 500 k-points): 8 s (bands at 12 k-points) and 9 s (bands at 239 k-points) on 4 vCPUs (AMD EPYC).", "r²SCAN single point with Berry-phase polarisation, 2 runs (5 atoms, 1,690 k-points): 25 to 33 s each on 4 vCPUs (AMD EPYC).", "r²SCAN single point with Berry-phase polarisation, 8 runs (5 atoms, 1,690 k-points): 12 to 18 s each on 4 vCPUs, summing to 2.1 min.", "Together these used 18 vCPU-minutes."]}}